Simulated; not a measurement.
{"formula": "K2NpO2Br4", "space_group": "C2/m", "property": "altermagnetism and spin splitting", "method": {"name": "r²SCAN+U (U = 1 eV on Np)", "program": "dft", "known_error": "Its classing of a given order agreed with a second analysis for all 137 antiferromagnets in our tests, so it is as sure as the calculated order and structure."}, "notes": ["These values belong to the calculated collinear order, which may well not be the real one, and another order would have others.", "The values leave out spin–orbit coupling.", "The remaining notes are on the crystal's structure and ground state.", "The moments on neptunium are the spins alone, without the orbital moment, which opposes the spin and is usually as large or larger. The real moments on neptunium, and their order, may be quite different, or they may vanish.", "With spin–orbit coupling a gap in r²SCAN+U is usually too narrow, so it needn't be nearer the real one than the gap without.", "r²SCAN+U can choose the wrong magnetic order, or give one to a crystal that really has none."], "caution": "The crystal's structure or ground state is in some doubt; see the notes after the results.", "values": {"is_altermagnet": false, "largest_spin_moment_within_a_sphere_μB": 0.82}, "structure": {"cell": {"a": 11.839, "b": 7.842, "c": 5.703, "beta": 89.37}, "sites": [["K", "4i", 0.3498, 0, 0.7451], ["Np", "2a", 0, 0, 0], ["O", "4i", 0.107, 0, 0.2074], ["Br", "8j", 0.1182, 0.2605, 0.7561]], "relaxed_in": "r²SCAN+U (U = 1 eV on Np)", "starting_structure": "a calculated one, made by putting other elements into a structure from the Materials Project or the Crystallography Open Database and relaxing it with the learned potential PET-OMat"}, "ground_state": {"method": "r²SCAN+U", "program": "dft", "energy_above_hull_meV_per_atom": 54, "magnetic_order": "antiferromagnetic", "kind_of_order_is_decided_in_this_method": false}, "notes_on_the_results": {"notes": ["In the calculated order, spins are parallel out to 5.70 Å, and opposed in half of the Np–Np pairs at 7.10 Å and in all at 7.84 Å. The real crystal's pattern can be another.", "It isn't an altermagnet, since a translation takes one spin's atoms to the other's, which makes the two spins' bands the same at every k-point. None of the orders that were searched is one.", "The remaining notes are on the crystal's structure and ground state.", "The magnetic order is undecided, since the lowest states are too close to rank with confidence.", "The gap depends on the order: in r²SCAN+U and on the same k-points, another state, with a net moment of 1.0 μB per formula unit, has a gap that is 0.09 eV narrower."]}}